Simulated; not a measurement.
{"formula": "KAgZrSe3", "space_group": "Cmcm", "property": "band gap", "method": {"name": "HSE06, without phonons or spin–orbit coupling, but for the values that name the coupling", "program": "dft", "known_error": "In our tests on nine compounds of Cu with an early transition metal, HSE06 was usually too wide, by 0.3 eV on average, and in two such oxides of Ag it was within 0.25."}, "caution": "The crystal's structure or ground state is in some doubt; see the notes after the results.", "values": {"band_gap_eV": 1.09, "gap_type": "direct", "valence_top_at": "Γ", "conduction_bottom_at": "Γ", "least_direct_gap_eV": 1.09, "band_gap_with_spin_orbit_eV": 1.05}, "structure": {"cell": {"a": 3.96, "b": 14.469, "c": 10.455}, "sites": [["K", "4c", 0, 0.2508, 0.25], ["Ag", "4c", 0, 0.5471, 0.25], ["Zr", "4a", 0, 0, 0], ["Se", "4c", 0, 0.9302, 0.25], ["Se", "8f", 0, 0.3712, 0.5341]], "relaxed_in": "r²SCAN+rVV10", "starting_structure": "a calculated one, made by putting other elements into a structure from the Materials Project or the Crystallography Open Database and relaxing it with the learned potential PET-OMat"}, "ground_state": {"method": "r²SCAN+rVV10", "program": "dft", "energy_above_hull_meV_per_atom": 39, "band_gap_eV": 0.65, "magnetic_order": "none"}, "notes_on_the_results": {"notes": ["The gap with spin–orbit coupling is HSE06's, less the 0.04 eV that the coupling takes from the gap in r²SCAN on this structure.", "The remaining notes are on the crystal's structure and ground state.", "The crystal lies 39 meV per atom above another structure of this formula, one from Alexandria in space group P2_1/m."]}, "run_times": {"this_property": ["HSE06 single point with band energies (12 atoms, 81 k-points, bands at 5 k-points): 35 s on 16 vCPUs (AMD EPYC).", "HSE06 single point (12 atoms, 81 k-points): 41 s on 16 vCPUs (AMD EPYC).", "r²SCAN single point, 2 runs (12 atoms): 11 s (48 k-points) and 18 s (144 k-points) on 4 vCPUs.", "r²SCAN single point with band energies (12 atoms, 96 k-points, bands at 99 k-points): 10 s on 16 vCPUs (AMD EPYC).", "r²SCAN single point with band energies (12 atoms, 96 k-points, bands at 4 k-points): 12 s on 4 vCPUs (AMD EPYC).", "r²SCAN+SOC single point with band energies (12 atoms, 81 k-points, with a search for the band edges over many further k-points): 13 s on 16 vCPUs (AMD EPYC).", "Together these used 29 vCPU-minutes.", "Of these, the runs added for a study of the band edges with spin–orbit coupling (methods run: r²SCAN, r²SCAN+SOC) used 8.9 vCPU-minutes.", "A calculation may also rest on runs that weren't added for it."]}}